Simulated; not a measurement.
{"formula": "TaN", "space_group": "I4_1md", "property": "Bader charges", "method": {"name": "r²SCAN, with Bader's analysis of the density", "program": "our DFT code", "known_error": "In our tests on over 100 crystals, our DFT code's and VASP's mean charges of an element differed by 0.01 e in the median, and by about 0.3 e at most, in perchlorates, where our DFT code's match a calculation with all the electrons."}, "notes": ["A Bader charge is not an oxidation state: in a salt it's usually smaller, and in an alloy it also counts how the atoms share the space.", "Our own script averages the atoms' charges, and gives any maximum of the density on a bond between two like atoms of a non-metal or metalloid to those atoms.", "The values leave out spin–orbit coupling.", "The remaining notes are on the crystal's structure and ground state.", "With spin–orbit coupling a gap in r²SCAN is usually too narrow, so it needn't be nearer the real one than the gap without."], "structure": {"cell": {"a": 2.901, "c": 10.239}, "sites": [["Ta", "4a", 0, 0, 0], ["N", "4a", 0, 0, 0.4185]], "relaxed_in": "r²SCAN", "starting_structure": "a calculated one from the Alexandria database"}, "values": {"mean_charges_e": {"Ta": 1.66, "N": -1.66}, "mean_basin_volumes_Å3": {"Ta": 11.6, "N": 10.0}}, "ground_state": {"method": "r²SCAN", "program": "our DFT code", "energy_above_hull_meV_per_atom": 60, "magnetic_order": "none"}, "notes_on_the_results": {"notes": ["The remaining notes are on the crystal's structure and ground state.", "The crystal lies 60 meV per atom above another structure of this formula, a measured one (COD 2106407) in space group P-62m.", "At its size, the gap in r²SCAN is typically 20 to 40% too narrow, by our tests, and can be under half the real one."]}, "run_times": {"this_property": ["Our DFT code, r²SCAN single point with Bader charges (4 atoms, 972 k-points): 8 s on 4 vCPUs (AMD EPYC)."]}}